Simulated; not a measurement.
{"formula": "Sc4Pd3Ag", "space_group": "P4/mmm", "property": "plasma frequency and Fermi velocity", "method": {"name": "r²SCAN", "program": "The DFT code and BoltzTraP2 26.3.1", "known_error": "In our tests on 28 metals, its plasma frequencies missed the measured ones by 13% in the median and were mostly too high, most of all in the magnets Fe and FeSn, at 1.7 and 2.6 times the measured."}, "notes": ["BoltzTraP2 interpolated the bands from 904 irreducible k-points. The sums over the Fermi surface are at 300 K, without spin–orbit coupling. The plasma frequency is Drude's, unscreened. All electrons are taken to have one mean free path λ, which isn't calculated. Correlations that make electrons heavier are left out."], "caution": "The crystal's structure or ground state is in some doubt; see the notes after the results.", "structure": {"cell": {"a": 4.707, "c": 6.626}, "sites": [["Sc", "4i", 0, 0.5, 0.2452], ["Pd", "1a", 0, 0, 0], ["Pd", "1b", 0, 0, 0.5], ["Pd", "1c", 0.5, 0.5, 0], ["Ag", "1d", 0.5, 0.5, 0.5]], "relaxed_in": "r²SCAN", "starting_structure": "a calculated one from the Alexandria database"}, "values": {"plasma_frequency_eV": 5.91, "rms_fermi_velocity_1e5_m_per_s": 6.13, "resistivity_times_mean_free_path_1e-16_ohm_m2": 8.85, "lowest_plasma_frequency_eV": 5.84, "highest_plasma_frequency_eV": 5.94, "resistivity_times_mean_free_path_along_best_axis_1e-16_ohm_m2": 8.78, "resistivity_times_mean_free_path_along_worst_axis_1e-16_ohm_m2": 8.99}, "ground_state": {"method": "r²SCAN", "program": "dft", "energy_above_hull_meV_per_atom": 8, "magnetic_order": "none"}, "notes_on_the_results": {"notes": ["The plasma frequency is 5.94 eV in the ab plane and 5.84 along c, with a root mean square of 5.91. On their own k-mesh, these sums have 0.65 states per eV and atom at the Fermi level.", "The resistivity times λ is 8.78 × 10⁻¹⁶ Ω m² in the ab plane and 8.99 along c, with a harmonic mean of 8.85.", "The remaining notes are on the crystal's structure and ground state.", "Another structure of this formula, one built by analogy with a form of Pd₃AgCd₄, in space group P4/mmm too but with its atoms arranged differently, lies 8 meV per atom below the crystal."]}, "run_times": {"this_property": ["r²SCAN single point with band energies, 2 runs (8 atoms, 294 k-points): 14 s (bands at 60 k-points) and 18 s (bands at 144 k-points) on 4 vCPUs (AMD EPYC).", "r²SCAN single point with band energies, 5 runs (8 atoms, 294 k-points): from 7 s (bands at 320 k-points) to 13 s (bands at 904 k-points) on 16 vCPUs (AMD EPYC), summing to 48 s.", "BoltzTraP2, band interpolation and Boltzmann transport, 4 runs (8 atoms, 8 bands): from 6 s (60 irreducible k-points) to 9 s (904 irreducible k-points) on 4 vCPUs (AMD EPYC), summing to 29 s.", "Together these used 17 vCPU-minutes."]}}